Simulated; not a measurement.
{"formula": "NaNbO2", "space_group": "P6_3/mmc", "property": "Seebeck coefficient against doping and temperature", "of": {"carriers": "electrons"}, "method": {"name": "Boltzmann equation at a constant relaxation time, on HSE06's bands with spin–orbit coupling, as our own script fitted them to its levels and r²SCAN's", "program": "The DFT code and BoltzTraP2 26.3.1", "known_error": "In our only tests with gaps over 1 eV in r²SCAN, on three oxides and TiCoSb, whose gaps reach 2.2 eV, it fell short of all 14 measured coefficients, typically by a third. Our checks add no k-points between the lines that a note describes, so a value can occasionally be off by several times what they show, above all where many bands cross near an edge, as in a supercell."}, "notes": ["Each mass is that of one parabolic band with as many electrons and the same conductivity or Seebeck coefficient.", "The values without an axis are for grains of all orientations side by side.", "While one sign of carrier conducts, the coefficient depends on how the relaxation time changes with energy, and not on its length. The second set of values has scattering in proportion to the density of states, which in doped crystals missed measurements by more, nearly always falling short, and sometimes had the wrong sign.", "Doping only moves the Fermi level in the static crystal's bands, which is crude at 10²¹ per cm³. Phonon drag and polarons are left out, and whether the crystal can be so doped or so heated isn't calculated.", "The remaining notes are on the crystal's structure and ground state.", "The gap in r²SCAN is typically 20 to 30% too narrow, by our tests."], "caution": "Some of these results are doubtful; see the notes after them.", "values": {"net_doping_per_cm3": [1e+18, 1e+19, 1e+20, 1e+21], "seebeck_coefficient_microvolt_per_K": {"300 K": [-683, -485, -290, -125], "600 K": [-780, -581, -384, -196], "900 K": [-830, -632, -434, -240]}, "seebeck_coefficient_with_scattering_by_density_of_states_microvolt_per_K": {"300 K": [-637, -439, -245, -83], "600 K": [-733, -535, -338, -158], "900 K": [-787, -589, -392, -202]}, "seebeck_coefficient_by_axis_microvolt_per_K": {"a": {"300 K": [-695, -497, -303, -145], "600 K": [-802, -604, -406, -217], "900 K": [-850, -651, -453, -257]}, "c": {"300 K": [-666, -468, -271, -87], "600 K": [-729, -530, -332, -137], "900 K": [-765, -566, -368, -171]}}, "conductivity_over_relaxation_time_1e18_per_ohm_m_s": {"300 K": [0.018, 0.18, 1.8, 17], "600 K": [0.017, 0.17, 1.7, 16], "900 K": [0.016, 0.16, 1.6, 16]}, "conductivity_over_relaxation_time_by_axis_1e18_per_ohm_m_s": {"a": {"300 K": [0.017, 0.17, 1.6, 17], "600 K": [0.018, 0.18, 1.8, 18], "900 K": [0.019, 0.19, 1.9, 19]}, "c": {"300 K": [0.022, 0.22, 2.2, 17], "600 K": [0.015, 0.15, 1.5, 13], "900 K": [0.011, 0.11, 1.1, 9.5]}}, "fermi_level_above_the_conduction_band_bottom_eV": {"300 K": [-0.14, -0.08, -0.02, 0.07], "600 K": [-0.34, -0.22, -0.1, 0.04], "900 K": [-0.56, -0.38, -0.2, -0.01]}, "conductivity_mass_in_electron_masses": {"300 K": [1.5, 1.5, 1.6, 1.7], "600 K": [1.7, 1.7, 1.7, 1.7], "900 K": [1.8, 1.8, 1.8, 1.8]}, "seebeck_mass_in_electron_masses": {"300 K": [4.4, 4.4, 4.4, 4.7], "600 K": [4.6, 4.6, 4.6, 4.6], "900 K": [4.5, 4.5, 4.5, 4.5]}, "highest_power_factor_over_relaxation_time_1e10_W_per_m_K2_s": {"300 K": 26, "600 K": 63, "900 K": 91}, "doping_at_that_power_factor_per_cm3": {"300 K": 1e+21, "600 K": 1e+21, "900 K": 1e+21}, "seebeck_coefficient_at_that_power_factor_microvolt_per_K": {"300 K": -125, "600 K": -196, "900 K": -240}, "gap_of_these_bands_eV": 2.26}, "structure": {"cell": {"a": 2.957, "c": 11.507}, "sites": [["Na", "2a", 0, 0, 0], ["Nb", "2c", "1/3", "2/3", 0.25], ["O", "4f", "1/3", "2/3", 0.6367]], "relaxed_in": "r²SCAN", "starting_structure": "a measured one from the Crystallography Open Database"}, "ground_state": {"method": "r²SCAN", "program": "dft", "energy_above_hull_meV_per_atom": 0, "magnetic_order": "none"}, "notes_on_the_results": {"notes": ["The bands are r²SCAN's, corrected by a fit to HSE06's own levels at 47 k-points. Near the edges the fit misses a point that is left out of it by about 1 meV, on average.", "The bands have a gap of 2.26 eV, against a gap of 1.71 eV in r²SCAN with spin–orbit coupling.", "Within 0.3 eV of their bottom, the conduction bands have minima at a point near k = (0.08, 0.07, 0) (6 valleys), at K (2 valleys, 0.08 eV higher), at Γ (one valley, 0.08 eV higher), at H (2 valleys, 0.09 eV higher) and further off at other points. Here k is in the reciprocal axes of the conventional cell. Valleys with a barrier of under 15 meV between them count as one. Where two bands cross, the interpolation can make the crossing look like a valley.", "The sums count the calculated bands' states within 1.2 eV of the band edges, with BoltzTraP2's limit on the Fermi function's argument (fd._FD_XMAX) set to 60. For the second set, our script finds the mean squared velocity at each energy in bins of 0.005 meV, on up to eight randomly shifted k-meshes.", "BoltzTraP2 interpolated the bands from 231 k-points that symmetry leaves distinct, and misses further points near the edges by about 2 meV. The crystal's lattice planes lie up to 11.5 Å apart, so each k-point near a band edge was put on a line of 16 across the zone, at right angles to those planes. As a check, the sums were repeated with lines of half as many, and with a Fourier series that is smoother from one line to the next, each time with other random shifts. That changes the given tables of Seebeck coefficients and conductivities by 2% or less, with a coefficient's size taken as at least 86 μV/K and at most 500.", "The highest power factor is sought among the dopings of 10¹⁷ to 10²¹ per cm³ that give the coefficient the carriers' own sign, and leave the Fermi level within 0.5 eV of the gap. At 300, 600 and 900 K it is still rising at one of those limits."]}, "run_times": {"this_property": ["r²SCAN+SOC single point with band energies, 2 runs (8 atoms, 128 k-points): 8 s (bands at 63 k-points) and 8 s (bands at 84 k-points) on 16 vCPUs (AMD EPYC).", "r²SCAN+SOC single point with band energies (8 atoms, 128 k-points, bands at 16 k-points): 9 s on 4 vCPUs (AMD EPYC).", "Gaussian-process model of a hybrid's correction to the bands, 3 runs: 1 to 2 s each on 4 vCPUs (AMD EPYC), summing to 4 s.", "HSE06+SOC single point with band energies, 2 runs (8 atoms, 98 k-points, light settings): 41 s (bands at 18 k-points) and 44 s (bands at 13 k-points) on 16 vCPUs (AMD EPYC).", "r²SCAN+SOC single point with band energies (8 atoms, 128 k-points, bands at 122 k-points): 12 s on 16 vCPUs (Intel Xeon).", "BoltzTraP2, band interpolation and Boltzmann transport, 3 runs (8 atoms, 8 bands): from 17 s to 26 s (both of those: 231 irreducible k-points) on 4 vCPUs (AMD EPYC), summing to 62 s.", "BoltzTraP2, band interpolation and search for valleys (8 atoms, 8 bands, 115 irreducible k-points): 4 s on 4 vCPUs (AMD EPYC).", "Together these used 35 vCPU-minutes."]}}